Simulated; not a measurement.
{"formula": "HfO2", "space_group": "Pca2_1", "property": "point defect", "of": {"defect": "Na on Hf's site"}, "method": {"name": "DD-RSH-CAM supercell at one k-point, with the atoms relaxed from where r²SCAN left them after a search in PBEsol, and corrected for its size, with r²SCAN's changes of energy in a larger supercell of 192 atoms", "program": "VASP 6.6.1, with our DFT code for the band gap and the permittivities, and pydefect 0.10.1 for the correction", "known_error": "This sort of defect wasn't checked systematically, but donors' levels deeper than 0.1 eV were 0.4 eV from measured ones on average, and anion vacancies' 0.2 eV; those tests had no larger supercell and no relaxation in the hybrid. This method failed a later check on impurities of many sorts, though it would have passed without the cases in Ge. It missed 6 of 24 measured levels, and we allowed at most a fifth. With each missed one put at a band edge, it was off by 19% of the gap on average, and a guess of mid-gap by 28%. That leaves out 82 more, which it hadn't settled or hadn't been run for. Of the 17 in hosts other than Ge it missed 3, and was off by 14%, against that guess's 25%."}, "notes": ["Charges from +1 to −3 were calculated, in a supercell of 96 atoms whose images lie 10.5 Å apart. There, at one mean-value k-point, away from Γ, VASP relaxed 53 defect structures with PBEsol, and then, with r²SCAN, the best at each charge that the defect held. A relaxation stops, often at its first step in the second functional, once it is predicted to gain under 4 meV more in the first or 8 meV in the second, and that gain is counted. One that runs out of steps may have up to 50 meV left. The size correction (after Kumagai and Oba) uses a static permittivity of 19 to 24 by axis.", "VASP then relaxed the perfect cell and six of the defect's structures in DD-RSH-CAM, on the same lattice. The perfect cell's atoms moved by up to 0.05 Å, which gained 0.15 eV, and the defect's structures were given the same moves beforehand. The valence-band top is the perfect cell's highest level, moved by r²SCAN's step from its k-point to the true top. The gap of 7.19 eV is DD-RSH-CAM's by our DFT code on r²SCAN's structure, plus the 0.07 eV by which relaxing widened it at the cell's k-point. These values leave out spin–orbit coupling, which narrows the ground state's gap by 0.05 eV. DD-RSH-CAM's share of exact exchange falls from 100% at short range to 21% at long range, which is the inverse of the crystal's electronic permittivity, and is half way between at 0.3 Å. Where a band edge is made of d levels whose shell isn't full, DD-RSH-CAM's gap can be far too wide: by 1 to 3 eV in the monoxides from MnO to NiO (Liu et al., 2020, J. Phys.: Condens. Matter 32, 015502). In our tests it is 0.7 eV too wide in TiO₂, whose shell is empty, and in LiCoO₂, whose cobalt has no moment, it is 6.5 eV where HSE06 gives 4.2.", "Each charge's spin was chosen at a k-point that splits degenerate levels, and in PBEsol unless another came close there, so a higher one may be the true one. This Na has no valence electron left to give once the defect's charge is −3, so at −1 the further holes are on the host's atoms. Only the nearest neighbours are listed, so longer bonds may be left out.", "The remaining notes are on the crystal's structure and ground state.", "The gap in r²SCAN is typically 20 to 30% too narrow, by our tests."], "caution": "Some of these results are doubtful; see the notes after them.", "values": {"host_band_gap_eV": 7.19, "stable_charges": [1, 0, -1, -3], "further_charges_may_be_stable": true, "transition_levels": [{"charges": "+1/0", "above_valence_band_eV": 1.56, "below_conduction_band_eV": 5.63}, {"charges": "0/-1", "above_valence_band_eV": 1.82, "below_conduction_band_eV": 5.36}, {"charges": "-1/-3", "above_valence_band_eV": 2.22, "below_conduction_band_eV": 4.97}]}, "structure": {"cell": {"a": 5.247, "b": 5.031, "c": 5.06}, "sites": [["Hf", "4a", 0.0325, 0.233, 0], ["O", "4a", 0.133, 0.43, 0.3602], ["O", "4a", 0.2321, 0.9611, 0.7499]], "relaxed_in": "r²SCAN", "starting_structure": "a calculated one from the Materials Project"}, "ground_state": {"method": "r²SCAN", "program": "our DFT code", "energy_above_hull_meV_per_atom": 20, "magnetic_order": "none"}, "notes_on_the_results": {"notes": ["With r²SCAN, VASP also relaxed the states that are stable or nearly so in a larger supercell, of 192 atoms whose images lie 14.3 Å apart, and corrected them likewise. That changed their energies by −0.02 eV at −1, +0.03 eV at −2 and +0.05 eV at −3. DD-RSH-CAM wasn't run in that cell, and its energies at those charges are given the same changes.", "As the Fermi level rises through the gap, the defect's charge goes from +1 to 0, then −1, then −3. (+1/0) lies 1.56 eV above the valence-band top and 5.63 eV below the conduction-band bottom. (0/−1) lies 1.82 eV above the valence-band top and 5.36 eV below the conduction-band bottom. (−1/−3) lies 2.22 eV above the valence-band top and 4.97 eV below the conduction-band bottom. It takes more than one electron at once, but there the charge −2 lies 0.04 eV higher, so near that a negative U isn't shown.", "Counting from the valence-band top, the study from r²SCAN's energies, in HSE06's gap of 6.1 eV, has (0/−1) not settled; (−1/−2) unsettled at 1.21 eV; (−2/−3) at 1.48 eV. That puts (−2/−3) 4.60 eV below HSE06's conduction-band bottom. That study's energy at a charge of −2 isn't plain r²SCAN's, whose self-interaction tends to spread a carrier. The trapped hole's energy is taken from its orbital, as calculated in the same structure without that carrier.", "At a charge of −3, it has 7 O at 2.19 to 2.54 Å, where Hf had 7 O at 2.03 to 2.29 Å. At a charge of −1, it has 7 O at 2.07 to 2.46 Å, where Hf had 7 O at 2.03 to 2.29 Å, and one O atom has moved 1.0 Å off its site, and two O have formed a bond of 1.46 Å. At a charge of 0, with one unpaired electron and 69% of the atoms' spin on one O, it has 6 O at 2.07 to 2.40 Å, where Hf had 7 O at 2.03 to 2.29 Å (of which 1 O is now 2.67 Å away), and lies 0.3 Å off the site, and one O atom has moved 1.0 Å off its site, and two O have formed a bond of 1.46 Å. At a charge of +1, with two unpaired electrons and 65% of the atoms' spin on two O, it has 6 O at 2.08 to 2.36 Å, where Hf had 7 O at 2.03 to 2.29 Å (of which 1 O is now 2.74 Å away), and lies 0.3 Å off the site, and one O atom has moved 1.2 Å off its site, and two O have formed a bond of 1.33 Å.", "The defect's own relaxation in DD-RSH-CAM gained 0.17 eV at +1, 0.65 eV at 0, 0.09 eV at −1, 0.05 eV at −2 and 0.04 eV at −3. With self-interaction taken out, the study in r²SCAN traps a hole 1.48 eV from the valence-band top, at a charge of −2. Methods can differ by half an eV or more on such a carrier, even on one structure.", "The following capture's numbers are only for information, and aren't settled, since one of its two states isn't counted as stable. At a charge of −1 the defect can capture an electron from the conduction-band bottom, which frees 4.93 eV. The atoms then move, by 6.1 amu^½ Å in mass-weighted distance, and give 4.66 eV to phonons, so the emission peaks at 0.26 eV. Of that relaxation, 0.32 eV is the correction for the cell's size, mostly for the ions' polarisation beyond it. The motion and its forces are only those within the cell. By the forces that set off that motion, the phonons' mean energy is 45 meV, and so the Huang–Rhys factor is 104. That makes the band 1.08 eV wide at half its height in the cold, and 1.29 eV at 300 K. The two states' parabolas cross 0.00 eV up, which is the classical barrier to capture without light. Any error in DD-RSH-CAM's gap passes into these energies. This capture is at the level (−1/−2), 2.26 eV above the valence-band top and 4.93 eV below the conduction-band bottom. That isn't among the levels above, since the state at a charge of −2 misses being stable by 0.04 eV where it comes nearest. In that state, with one unpaired electron and 78% of the atoms' spin on one O, it has 7 O at 2.19 to 2.53 Å, where Hf had 7 O at 2.03 to 2.29 Å.", "The functionals r²SCAN and DD-RSH-CAM agree that this defect can turn negative (an acceptor level), but not on whether it can also turn positive (a donor level): in r²SCAN it is stable at a charge of 0, −1, −2 and −3; in DD-RSH-CAM at +1, 0, −1 and −3. A level counts here however deep it is, and needn't dope the crystal. In r²SCAN a state at a disputed charge isn't counted, so that difference may not be real. Further charges may be stable in each. The defect has no settled list of charges in HSE06. The one level that can be compared is (−1/−3): HSE06 and DD-RSH-CAM put it 25% and 31% of the way up their gaps, and differ by 6% of the gap. Levels that aren't settled in r²SCAN or HSE06 are left out of this comparison, and the functionals may differ more on those. These results aren't independent: each hybrid starts from r²SCAN's structures and spins and tries no other charge, and r²SCAN takes HSE06's band edges.", "Across a series of dopants on Hf's site in this crystal, r²SCAN, HSE06 and DD-RSH-CAM mostly agree on the trend of the levels that all three give as values. Among 10 dopants, 29 pairs of those levels have the same charges and lie at least 5% of the gap apart in some functional, and all three put 26 of these pairs in the same order. That leaves out any level that one of them doesn't settle, on which they may agree less. On whether a dopant can turn positive, negative, both or neither anywhere in the gap, they agree for 10 of the 10 whose stable charges all three give.", "The remaining notes are on the crystal's structure and ground state.", "The crystal lies 20 meV per atom above another structure of this formula, a measured one (COD 1528988) in space group P2_1/c."]}, "run_times": {"this_property": ["Our DFT code, r²SCAN DFPT permittivity and Born charges with their ground state (12 atoms, 96 k-points, further k-points of its own for the field's response): 10 s on 16 vCPUs (AMD EPYC).", "Our DFT code, RPA@r²SCAN dielectric matrix at one q-point with its ground state (12 atoms, 4 k-points, 1,199 empty bands, 150 eV screening cutoff): 20 s on 16 vCPUs (AMD EPYC).", "Our DFT code, DD-RSH-CAM single point (12 atoms, 36 k-points): 30 s on 16 vCPUs (AMD EPYC).", "Our DFT code, DD-RSH-CAM's screened stand-in single point with band energies (12 atoms, 36 k-points, bands at 10 k-points): 87 s on 16 vCPUs (AMD EPYC).", "Our DFT code, r²SCAN single point (12 atoms, 96 k-points): 13 s on 4 vCPUs (AMD EPYC).", "Our DFT code, HSE06 single point with band energies (12 atoms, 36 k-points, bands at 10 k-points): 60 s on 16 vCPUs (AMD EPYC).", "Our DFT code, r²SCAN single point with band energies (12 atoms, 128 k-points, bands at 4 k-points): 17 s on 4 vCPUs (AMD EPYC).", "Our DFT code, r²SCAN DFPT Γ-point phonons, permittivity and Born charges with their ground state (12 atoms, 96 k-points, further k-points of its own for the field's response): 32 s on 16 vCPUs (AMD EPYC).", "pydefect, finite-size charge corrections, 75 runs: 2 to 5 s each on 4 vCPUs, summing to 2.9 min.", "Its runs, timed or not, include those on the perfect crystal, and the semilocal search for the defect's structures."]}}